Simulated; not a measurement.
{"formula": "CeRh6Ge4", "space_group": "P-6m2", "property": "phonon-limited electrical resistivity", "method": {"name": "An attempt at harmonic phonons and their coupling to each spin's electrons by linear response in PBEsol, without spin–orbit coupling", "program": "dft", "known_error": "It leaves out magnons and disorder of the spins, and in our tests it gave 0.24 to 0.79 times the measured resistivities of seven magnets that are ordered at 300 K, and Fe's current a polarisation of 21%, against 77% measured in a film (arXiv:2412.20531), but no crystal in those tests has f electrons among its bands."}, "notes": ["It's in PBEsol since we don't run r²SCAN's linear response on magnets.", "The remaining notes are on the crystal's structure and ground state.", "r²SCAN leaves the 4f electron of trivalent Ce at the Fermi level, which can make an insulator a metal. A partly filled 4f shell has several states in r²SCAN, and a calculation can end in one that is up to 0.1 eV per atom above the lowest.", "r²SCAN can give a metal moments that are too large, or that the real one lacks, and can choose the wrong order."], "caution": "The crystal's structure or ground state is in some doubt; see the notes after the results.", "values": {"resistivity_300K_microohm_cm": null}, "structure": {"cell": {"a": 7.161, "c": 3.859}, "sites": [["Ce", "1a", 0, 0, 0], ["Rh", "3j", 0.5329, 0.4671, 0], ["Rh", "3k", 0.1999, 0.8001, 0.5], ["Ge", "1c", "1/3", "2/3", 0], ["Ge", "3k", 0.801, 0.199, 0.5]], "relaxed_in": "r²SCAN", "starting_structure": "a calculated one from the Materials Project"}, "measured": ["The measured Curie temperature is about 2.5 K, by resistivity and heat capacity, on a single crystal (Shen et al., arXiv:1907.10470, 2019)."], "ground_state": {"method": "r²SCAN", "program": "dft", "energy_above_hull_meV_per_atom": 0, "magnetic_order": "antiferromagnetic"}, "notes_on_the_results": {"notes": ["No value is given. PBEsol loses its moments, so the response would be of another state than the ground state's. Either state may be the real one. PBEsol treats the f electrons of Ce as ordinary band electrons, which is wrong where they are nearly localised.", "The remaining notes are on the crystal's structure and ground state.", "In its magnetic order, a distortion shifts atoms by up to 0.01 Å, which is averaged out in the structure that is given."]}, "run_times": {"this_property": ["PBEsol single point (22 atoms, 24 k-points, spin-polarised): 43 s on 4 vCPUs (Intel Xeon).", "PBEsol single point, 2 runs (22 atoms, 270 k-points): 15 s and 50 s (spin-polarised) on 16 vCPUs.", "PBEsol relaxation (22 atoms, 112 k-points, 6 steps): 39 s on 16 vCPUs (Intel Xeon).", "Together these used 31 vCPU-minutes."]}}